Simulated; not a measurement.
{"property": "binding of a point defect to a dislocation", "host": "Si", "host_structure": "diamond-cubic", "dislocation": "Lomer edge dislocation", "burgers_vector": "1/2⟨110⟩, 3.85 Å long", "line": "⟨110⟩", "glide_plane": "{001}", "form": "5/7 ring (rings as seen along the line)", "defect": "In in place of Si", "series": ["Substitutes for Si, and its vacancy, at the Lomer edge dislocation in Si, by defect", "In in place of Si at the dislocations of Si, by dislocation", "Substitutional In at the Lomer edge dislocation in diamond-cubic elements, by host"], "definition": "The defect's energy in the perfect crystal less that at its best place found at the core, each over the same cell without it, so that a positive value means attraction. The defect is defined by the atoms added and removed, and may take any shape. The main value has the Fermi level at the middle of each method's own gap, and on each side the charge that HSE06 makes stable there, among those found. The cores' own bands keep their filling.", "cell": "A periodic cell of 560 atoms, 15.4 Å long along the line, has two straight dislocations of opposite sign. Each lies 19 Å from the nearest other, and the cell was strained to cancel its mean stress, except along the line. One dislocation takes the defect.", "method": "Plane-wave PAW DFT in our DFT code, at 0 K, with no vibrations or spin–orbit coupling. Every run has a cutoff of 330 eV (the middle of its fade, and below the program's default for many elements) and Gaussian smearing of 0.01 eV. r²SCAN relaxed the structures, at its own lattice. The values in HSE06 and a dielectric-dependent r²SCAN hybrid (8.5% exact exchange, which is 1/ε∞ in r²SCAN) are single points on those. Each supercell's energy follows our DFT code's search for lower electronic states, magnetic ones included. The reference is a perfect supercell of 576 atoms with the same length along the line. Forces are under 0.02 eV/Å, at the k-point (¼, ¼, ¼). Charged cells have Kumagai and Oba's correction, with r²SCAN's static permittivity (a mean of 11.7), and the two cells are aligned by the potential at the atoms farthest from the cores. A charge counts only where our own test finds its carriers bound to the defect, and not spread through the cell or along a core. A carrier that only a hybrid's own relaxation would trap is missed.", "search": "At the core the learned potential PET-MAD made 65 relaxations, from unlike sites and from random leaps. At each charge of the main search another learned potential relaxed 45 starts. DFT relaxed 7 structures: the lowest of those and some sites picked for their strain or bonding, and at other charges its own lowest and some with a bond opened. The perfect crystal was searched likewise, with 3 in DFT.", "known_errors": "This kind of calculation missed its small check against measurements. In Si, r²SCAN binds neutral O 44% and neutral B 90% more strongly than measured, and neutral Au 53% more weakly, though measurements average over sites. A weaker check of sites, mostly against images of nitride alloys, passed with 9 of 10: in eight cases in GaN, AlN and diamond (four from one experiment) r²SCAN puts the solute on the observed side of the core, as its size alone would, and in GaN it picks the dislocation that gathers more Al, but not the one that gathers more Mg. Binding energies in other hosts, and the charge levels, are unchecked. In 15 repeats, a cell with 1.8 times the atoms changed r²SCAN's binding by 0.025 eV (3%) on average, and by up to 0.08 eV (20%) for a charged dopant in GaAs. In 5, a longer line changed it by 0.016 eV (1%) on average. In 29 random cases, two searches from different seeds, one twice as wide and neither with exchanges of atoms, gave main values within 0.05 eV in 25. For a vacancy and an interstitial in SiC they differed by 0.6 and 0.7 eV (19 and 66%). In 6 cases the energy at some charge differed by over 0.1 eV, so the other charges and the levels are less sure. On 67 bindings in 14 semiconductors, r²SCAN in VASP differed by 0.024 eV (2%) on average, and at most by 0.18 eV (43%), for Cu in InP. That leaves out five in which VASP ended in another spin state, and those in which it gave no value. In 58 tests of r²SCAN, PBEsol and RPBE on small cells, these settings gave forces within 0.5% of those at 600 eV with the default cores.", "doubts": ["Some of these results are doubtful; see the notes after them."], "charge": {"at_the_core": -1, "in_the_perfect_crystal": -1}, "binding_energy_eV": {"r²SCAN": 1.5, "HSE06": 1.54, "dielectric-dependent r²SCAN hybrid": 1.53}, "agreement": "All find attraction. They span 0.04 eV, or 3% of their mean size.", "by_charge": {"+1": {"r²SCAN at the core": "leaves holes in a band", "r²SCAN in the perfect crystal": "leaves holes in a band"}, "0": {"r²SCAN at the core": "leaves holes in a band", "r²SCAN in the perfect crystal": "4 Si at 2.51–2.55 Å, 1.0 μB"}, "−1": {"r²SCAN at the core": "4 Si at 2.60–2.68 Å, 0.0 μB", "r²SCAN in the perfect crystal": "4 Si at 2.51–2.52 Å, 0.0 μB", "binding_eV": {"r²SCAN": 1.5, "HSE06": 1.54}}}, "charge_levels": {"about": "Transitions between the charges that count, in eV above the perfect crystal's valence edge, so with no shallow, hydrogen-like ones. HSE06 has only the charges that r²SCAN makes stable in or near its gap, at the core or in the crystal. The core's are given only within the window in which the clean core stays neutral, as judged by the clean array's bands and by opening a bond to trap two carriers.", "r²SCAN": {"crystal's_gap": 0.77, "in_the_perfect_crystal": {"0/−1": 0.07}, "window": [0.21, 0.54], "at_the_core": "none found", "binding_eV_with_the_Fermi_level_at_the_window's_ends": [1.5, 1.5]}, "HSE06": {"crystal's_gap": 1.15, "in_the_perfect_crystal": {"0/−1": 0.13}, "window": [0.23, 0.93], "at_the_core": "none found", "binding_eV_with_the_Fermi_level_at_the_window's_ends": [1.54, 1.54]}}, "by_place": {"about": "r²SCAN's binding at each unlike place that it relaxed, with the charge −1 there and in the perfect crystal. ", "columns": ["x from the core's middle (Å)", "y", "the clean site's volume (% over the crystal's)", "nearest atoms", "binding (eV)"], "rows": [[0.0, -3.0, 20.7, "4 Si at 2.60–2.68 Å", 1.5], [0.0, -4.5, 9.2, "4 Si at 2.58–2.61 Å", 0.97], [-2.2, -1.9, 10.8, "4 Si at 2.56–2.65 Å", 0.81], [-9.7, -7.5, -0.1, "4 Si at 2.50–2.53 Å", 0.03, "between the dislocations"], [0.0, 4.1, -10.9, "4 Si at 2.45–2.49 Å", -1.05]]}, "structures_in_r²SCAN": {"about": "Of the main states. Atoms are given in Å from the guest, with z along the line, and at the core y normal to {001}. The crystal's nearest neighbours are 2.36 Å apart. A Löwdin charge depends on its basis, and suits only a comparison of the two places.", "clean_core": {"period_ang": 3.85, "in_7.70_ang_of_line": {"rings_of_3_4_5_or_7_atoms": {"5": 4, "7": 4}, "atoms_without_their_four_usual_neighbours": {}}, "shortest_and_longest_bonds_ang": {"Si–Si": [2.27, 2.56]}, "least_and_greatest_bond_angle_deg": [96, 129]}, "at_the_core": {"ang_from_the_core's_middle": 3.0, "side": "away from the extra half-plane (stretched)", "clean_site's_Voronoi_volume_percent_over_the_crystal's": 20.7, "clean_site's_neighbours": {"Si": 4}, "electron's_potential_energy_at_the_clean_site_over_the_far_atoms'_eV": -0.7, "nearest_atoms": "4 Si at 2.60–2.68 Å", "ang_off_its_site": 0.11, "host_atoms_that_moved_over_0.3_bonds": 0, "Lowdin_charge_e": -0.03, "moment_added_to_the_cell_muB": 0.0, "charge_correction_eV": 0.06, "atoms": ["In 0.00 0.00 0.00", "Si 0.00 -1.64 2.01", "Si 0.00 -1.64 -2.02", "Si 2.40 1.20 0.00", "Si -2.40 1.19 0.00", "Si 0.00 -0.13 3.87", "Si 0.00 -0.13 -3.87", "Si 1.96 -3.05 1.95", "Si 1.96 -3.05 -1.95", "Si -1.97 -3.05 1.95", "Si -1.96 -3.05 -1.95", "Si 2.72 2.49 1.93", "Si -2.72 2.49 1.93", "Si 2.71 2.49 -1.94", "Si -2.72 2.49 -1.94", "Si 4.20 -0.32 0.00", "Si -4.20 -0.32 0.00"]}, "in_the_perfect_crystal": {"nearest_atoms": "4 Si at 2.51–2.52 Å", "ang_off_its_site": 0.0, "host_atoms_that_moved_over_0.3_bonds": 0, "Lowdin_charge_e": -0.07, "moment_added_to_the_cell_muB": 0.0, "charge_correction_eV": 0.06, "atoms": ["In 0.00 0.00 0.00", "Si 1.19 -0.84 2.05", "Si 1.19 -0.84 -2.05", "Si -2.37 -0.84 0.00", "Si 0.00 2.52 0.00", "Si 0.02 -0.01 3.88", "Si 0.02 -0.01 -3.88", "Si -3.38 -0.01 1.93", "Si -2.26 -3.17 0.00", "Si -3.38 -0.01 -1.93", "Si -1.11 3.19 1.93", "Si 2.23 3.19 0.00", "Si -1.11 3.19 -1.93", "Si 1.13 -3.17 1.96", "Si 1.13 -3.17 -1.96", "Si 3.37 -0.01 1.96", "Si 3.37 -0.01 -1.96"]}}, "notes_on_the_results": {"doubts": ["So whatever happens over about 5 Å from a core may owe more to the cell than to a lone dislocation."]}, "run_times": ["r²SCAN relaxation of the host alone in the dipole's cell, with a search for lower electronic states, in our DFT code (560 atoms): 302 s on 32 vCPUs (AMD EPYC).", "a search of a defect's sites and shapes, with the learned potential PET-MAD, 2 runs (560 to 576 atoms): 145 to 285 s each on 16 vCPUs (AMD EPYC, Intel Xeon).", "r²SCAN relaxation of the defect in the dipole's cell, with a search for lower electronic states, in our DFT code, 7 runs (560 atoms): 441 to 1,915 s each on 32 vCPUs (AMD EPYC, Intel Xeon).", "relaxations with a learned potential, and not DFT, 6 runs (560 to 576 atoms): 3 to 7 s each on one shared H100.", "HSE06 single point of the defect in the dipole's cell, with a search for lower electronic states, in our DFT code (560 atoms): 45 s on one H100.", "HSE06 single point of the host alone in the dipole's cell, with a search for lower electronic states, in our DFT code (560 atoms): 49 s on one H100.", "r²SCAN relaxation of carriers that the clean core traps, in the dipole's cell, with a search for lower electronic states, in our DFT code, 2 runs (560 atoms): 529 to 591 s each on 32 vCPUs (AMD EPYC).", "dielectric-dependent r²SCAN hybrid single point of the defect in the dipole's cell, with a search for lower electronic states, in our DFT code (560 atoms): 58 s on one H100.", "dielectric-dependent r²SCAN hybrid single point of the host alone in the dipole's cell, with a search for lower electronic states, in our DFT code (560 atoms): 56 s on one H200.", "r²SCAN relaxation of the host alone in the perfect supercell, with a search for lower electronic states, in our DFT code (576 atoms): 321 s on 32 vCPUs (AMD EPYC).", "r²SCAN relaxation of the defect in the perfect supercell, with a search for lower electronic states, in our DFT code, 3 runs (576 atoms): 489 to 1,860 s each on 32 vCPUs (AMD EPYC).", "HSE06 single point of the defect in the perfect supercell, with a search for lower electronic states, in our DFT code (576 atoms): 55 s on one H200.", "HSE06 single point of the host alone in the perfect supercell, with a search for lower electronic states, in our DFT code (576 atoms): 47 s on one H100.", "HSE06 single point of the defect in the perfect supercell, with a search for lower electronic states, in our DFT code (576 atoms): 46 s on one H100.", "dielectric-dependent r²SCAN hybrid single point of the defect in the perfect supercell, with a search for lower electronic states, in our DFT code (576 atoms): 61 s on one H200.", "dielectric-dependent r²SCAN hybrid single point of the host alone in the perfect supercell, with a search for lower electronic states, in our DFT code (576 atoms): 56 s on one H200."]}